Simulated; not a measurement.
{"formula": "CaNiAlSi2", "space_group": "I-4m2", "property": "orbital make-up of the electronic states", "method": {"name": "r²SCAN, with Löwdin's projections of the states", "program": "our DFT code", "known_error": "In our tests on 61 crystals, our DFT code and VASP agreed within 0.05 eV on a centre and 1 point on a share nine times in ten, but another choice of orbitals often changes a share by 10 to 60% of itself, and typically moves a centre by 0.1 eV, or by 0.3 for an early metal's d and 0.7 for a metal's p."}, "notes": ["Our DFT code projects the states on free atoms' orbitals, made orthogonal by Löwdin's method, and our own script averages over energy, so counts and shares are approximate.", "A shell's centre is the mean energy of the middle 80% of its filled states, over all its element's atoms, and its marks are the means around their 10% and 90% points. Its count includes its share of the bonds, so a formally empty shell has one too.", "Energies are from the Fermi level, and states are counted down to −12 eV, or −17 for Al 3p and Si 3p. A shell may have gaps between its marks, so its centre is a mean and needn't be a level. Weight in a distant band can pull a mark far out, and the centre too.", "Densities of states are of both spins, and are converged to about 5%, except beside narrow peaks and in dips. Those at the Fermi level are averaged over about 0.1 eV, so beside a steep edge they take in its tail.", "The rest of the states lies in shells that aren't named, such as most elements' outer s, or in no orbital, as between the atoms. Most metals' empty p shells aren't projected on, so their neighbours' counts and shares take in part of that weight.", "The empty d shell of Ca is projected on for the shares, and not for the counts.", "The d shell of Ca is wide enough to take in part of the neighbours' states, so its weight at the Fermi level can be too high."], "values": {"filled_shells": {"Ni 3d": {"electrons_per_atom": 9.0, "centre_eV": -2.13, "lower_mark_eV": -3.5, "upper_mark_eV": -1.1}, "Al 3p": {"electrons_per_atom": 2.3, "centre_eV": -4.85, "lower_mark_eV": -9.7, "upper_mark_eV": -1.5}, "Si 3p": {"electrons_per_atom": 3.4, "centre_eV": -3.69, "lower_mark_eV": -7.1, "upper_mark_eV": -1.1}}, "states_at_the_fermi_level_per_eV_per_atom": 0.24, "mean_states_per_eV_per_atom_in_ranges_from_the_fermi_level": {"−1.5 to 0 eV": 0.49, "−0.3 to 0 eV": 0.25, "0 to 0.3 eV": 0.24, "0 to 1.5 eV": 0.3}, "shares_at_the_fermi_level_percent": {"Si 3p": 33, "Ni 3d": 28, "Ca 3d": 20, "Al 3p": 6, "the rest": 13}, "states_at_the_fermi_level_per_eV_per_atom_of_its_element": {"Ca 3d": 0.25, "Ni 3d": 0.34, "Al 3p": 0.073, "Si 3p": 0.2}}, "structure": {"cell": {"a": 3.981, "c": 10.347}, "sites": [["Ca", "2a", 0, 0, 0], ["Ni", "2c", 0, 0.5, 0.25], ["Al", "2d", 0, 0.5, 0.75], ["Si", "4e", 0, 0, 0.3845]], "relaxed_in": "r²SCAN", "starting_structure": "a calculated one from the Alexandria database"}, "ground_state": {"method": "r²SCAN", "program": "our DFT code", "energy_above_hull_meV_per_atom": 29, "magnetic_order": "none"}, "notes_on_the_results": {"notes": ["Within 1.5 eV of the Fermi level the density of states, per eV and atom and averaged over about 0.1 eV, is highest (0.88) at the lower end of that range. Within 1.5 eV of the Fermi level it is lowest (0.16) at +0.55 eV."]}, "run_times": {"this_property": ["Our DFT code, r²SCAN single point with density of states, 2 runs (5 atoms, 10×10×10 k-mesh, 18×18×18 k-mesh for the density of states): 40 to 68 s each on 4 vCPUs (AMD EPYC).", "Of these, the runs added for the analysis of the shells (methods run: r²SCAN) used 4.5 vCPU-minutes.", "Of these, the runs added for the analysis of the Fermi level (methods run: r²SCAN) used 2.7 vCPU-minutes.", "A calculation may also rest on runs that weren't added for it."]}}